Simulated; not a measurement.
{"formula": "ZrOsAs", "space_group": "P-62m", "property": "optical response and colour of a metal", "method": {"name": "r²SCAN", "program": "dft", "known_error": "In our tests on 21 metals, its reflectance near 633 nm missed the measured one by 4 percentage points in the median, but by 19 to 28 in copper, TiN and AuAl₂, and in an earlier test by 38 in VN."}, "notes": ["The spectrum is that of independent particles, without local fields or spin–orbit coupling. The free electrons' damping isn't calculated, but taken as 0.1 eV. The transitions between bands are smeared by 0.1 eV, and their lifetimes, which would smooth peaks and dips, are left out.", "A reflectance is a flat surface's at normal incidence, and the colour is that of its mirror reflection in daylight. They and ε are means over polarisations. The film is free-standing and has that mean ε, and the sunlight is AM1.5G. The sphere is far smaller than the wavelength, and a value for a range is a mean over photon energy.", "The lowest plasmon is taken as the first energy at which ε₁ rises through zero with an ε₂ under 2, or under 5 if that zero is sharp. The strongest peak of energy loss can lie far higher. Over 8 eV ε₁ often grazes zero, so the plasmon can be many eV wide, and another zero could have counted. Its energy hasn't been tested against measurement."], "structure": {"cell": {"a": 6.571, "c": 3.98}, "sites": [["Zr", "3f", 0.4193, 0, 0], ["Os", "3g", 0.7552, 0, 0.5], ["As", "1a", 0, 0, 0], ["As", "2d", "1/3", "2/3", 0.5]], "relaxed_in": "r²SCAN", "starting_structure": "a calculated one from the Materials Project"}, "values": {"unscreened_plasma_energy_of_free_electrons_eV": 3.05, "least_unscreened_plasma_energy_over_polarisations_eV": 2.1, "polarisation_of_plasmon_and_onset": "along c", "lowest_plasmon_eV": 21.89, "interband_onset_eV": null, "reflectance_percent": {"450 nm": 52, "550 nm": 51, "633 nm": 51, "650 nm": 51}, "permittivity_at_633_nm": {"ε1": 11, "ε2": 21}, "interband_ε2": {"0.5 eV": 28, "0.75 eV": 31, "1 eV": 28, "1.25 eV": 29, "1.5 eV": 19, "2 eV": 20, "3 eV": 19, "5 eV": 10}, "colour_CIELAB": {"L*": 77, "a*": 0, "b*": -1, "C*": 1}, "sunlight_absorbed_by_an_opaque_piece_percent": 47, "daylight_through_a_10_nm_film_percent": 20, "width_of_hyperbolic_range_eV": 0.0, "absorption_of_a_small_sphere_in_water_um2_per_um3": {"400 to 700 nm": 10, "700 to 1350 nm": 4.6}, "mean_interband_ε2_from_800_to_2500_nm": 27}, "ground_state": {"method": "r²SCAN", "program": "dft", "energy_above_hull_meV_per_atom": 171, "magnetic_order": "none"}, "notes_on_the_results": {"notes": ["The free electrons' plasma energy is 3.05 eV (2.1 across c and 4.4 along c). The plasmon is given for light polarised along c, where the crystal conducts best. That polarisation's ε₁ first rises through zero at 0.85 eV, but with an ε₂ of 31 that is too damped to count as a plasmon. The lowest zero that is sharp, or has little loss, is the plasmon at 21.89 eV.", "Up to 8 eV, the mean ε₂ of the transitions between bands has a local peak of 24 at 2.6 eV. For light polarised along c, the ε₂ of the transitions between bands is already over 1 at 0.3 eV, the lowest energy that is looked at, so no onset is given. A clear window, in which it stays under 1 just above the plasmon, is looked for only where the plasmon lies under 5 eV.", "At 633 nm, depending on the polarisation, it reflects 49% across c and 54% along c, a contrast of 5 points.", "The absorption of a small sphere of it in water has no strong, clear peak between 0.5 and 5 eV, but rises to 47 μm² per μm³ by 5 eV. The sphere's plasmon needs ε₁ near −3.5 and a small ε₂.", "From 4.25 eV to 4.94 eV, ε₁ is negative for one polarisation and positive for another, and that is the widest of several such stretches. But to count as hyperbolic it has to be larger in size than ε₂ in both, and no such range is 0.05 eV wide. Within that stretch it comes nearest at 4.68 eV, where ε is −1.8 + 12i across c and 2.4 + 13i along c."]}, "run_times": {"this_property": ["r²SCAN single point with independent-particle optics (9 atoms, 539 k-points, 75 empty bands, k·p interpolation between the k-points): 53 min on 4 vCPUs (AMD EPYC)."]}}